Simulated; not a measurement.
{"formula": "Ti4MnFe3", "space_group": "P4/mmm", "property": "altermagnetism and spin splitting", "method": {"name": "r²SCAN", "program": "dft", "known_error": "Its classing of a given order agreed with a second analysis for all 137 antiferromagnets in our tests, so it is as sure as the calculated order and structure."}, "notes": ["The remaining notes are on the crystal's structure and ground state.", "r²SCAN puts the magnetic metals Cr, Fe and Co too low in energy beside many of their compounds, so one that has been made can seem unstable, most of all where that element is among its competing phases.", "r²SCAN can give a metal moments that are too large, or that the real one lacks, and can choose the wrong order."], "caution": "The crystal's structure or ground state is in some doubt; see the notes after the results.", "structure": {"cell": {"a": 2.945, "c": 11.838}, "sites": [["Ti", "2g", 0, 0, 0.1268], ["Ti", "2g", 0, 0, 0.3756], ["Mn", "1c", 0.5, 0.5, 0], ["Fe", "1d", 0.5, 0.5, 0.5], ["Fe", "2h", 0.5, 0.5, 0.2533]], "relaxed_in": "r²SCAN", "starting_structure": "a calculated one from the Alexandria database"}, "values": {"is_altermagnet": false, "largest_spin_moment_within_a_sphere_μB": 1.3}, "ground_state": {"method": "r²SCAN", "program": "dft", "energy_above_hull_meV_per_atom": 8, "magnetic_order": "antiferromagnetic", "kind_of_order_is_decided_in_this_method": false}, "notes_on_the_results": {"notes": ["In the calculated order, spins are parallel out to 11.78 Å, and opposed in all of the Mn–Mn pairs at 11.84 Å and in none at 12.14 Å. The real crystal's pattern can be another.", "It isn't an altermagnet, since a translation takes one spin's atoms to the other's, which makes the two spins' bands the same at every k-point. None of the orders that were searched is one.", "The remaining notes are on the crystal's structure and ground state.", "The magnetic order is undecided, since the lowest states are too close to rank with confidence."]}}